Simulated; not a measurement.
{"formula": "SrCuPdF6", "space_group": "C2", "property": "orbital make-up of the electronic states", "method": {"name": "r²SCAN+U (U = 3 eV on Cu), with Löwdin's projections of the states", "program": "our DFT code", "known_error": "In our tests on eleven compounds of Cr to Ni, VASP's U, which acts on other orbitals than our DFT code's, gave the d states 1 to 9 points more of the valence edge, in one made the lowest empty state another band's, and moved the d states' centre up by up to 0.4 eV and the anion's p down by up to 0.6 in the five where those were compared, while another choice of orbitals often changes a share by 10 to 60% of itself."}, "notes": ["Our DFT code projects the states on free atoms' orbitals, made orthogonal by Löwdin's method, and our own script averages over energy, so counts and shares are approximate.", "A shell's centre is the mean energy of the middle 80% of its filled states, over all its element's atoms, and its marks are the means around their 10% and 90% points. Its count includes its share of the bonds, so a formally empty shell has one too.", "What a shell has below the lowest energy that is counted, as in the 2s bands of N, O and F, is left out, so its count can be short.", "Energies are from the valence-band top, and states are counted down to −12 eV. A shell may have gaps between its marks, so its centre is a mean and needn't be a level. Weight in a distant band can pull a mark far out, and the centre too.", "The U lowers the filled states of the shell that it acts on and raises the empty ones, so these figures depend on its size.", "The shares of the highest filled and the lowest empty state are means over any states that are degenerate with them. Those within 0.3 eV can differ, since a flatter band nearby can outweigh that state.", "The rest of the states lies in shells that aren't named, such as most elements' outer s, or in no orbital, as between the atoms. Most metals' empty p shells aren't projected on, so their neighbours' counts and shares take in part of that weight.", "The empty d shell of Sr is projected on for the shares, and not for the counts.", "The d shell of Sr is wide enough to take in part of the neighbours' states, so its weight in the filled states can be too high.", "The remaining notes are on the crystal's structure and ground state.", "r²SCAN+U can choose the wrong magnetic order, or give one to a crystal that really has none.", "Where Cu is beyond divalent, the gap and the moments can be false: r²SCAN with a U gave both to LaCuO₃, whose films are paramagnetic metals (Wang et al., arXiv:2504.07369, 2025).", "With a U, an order of the d orbitals can distort a crystal far more than it really does."], "caution": "The crystal's structure or ground state is in some doubt; see the notes after the results.", "values": {"filled_shells": {"Cu 3d": {"electrons_per_atom": 9.1, "centre_eV": -3.62, "lower_mark_eV": -5.8, "upper_mark_eV": -1.5}, "Pd 4d": {"electrons_per_atom": 8.3, "centre_eV": -1.59, "lower_mark_eV": -5.0, "upper_mark_eV": -0.3}, "F 2p": {"electrons_per_atom": 5.7, "centre_eV": -3.67, "lower_mark_eV": -5.3, "upper_mark_eV": -1.8}}, "shares_within_0.3_eV_of_the_valence_band_top_percent": {"Pd 4d": 55, "F 2p": 41, "Sr 4d": 1, "Cu 3d": 1, "the rest": 3}, "shares_within_0.3_eV_of_the_conduction_band_bottom_percent": {"Pd 4d": 40, "Cu 3d": 39, "F 2p": 17, "Sr 4d": 1, "the rest": 4}, "shares_of_the_highest_filled_state_percent": {"Pd 4d": 53, "F 2p": 43, "the rest": 3}, "shares_of_the_lowest_empty_state_percent": {"Cu 3d": 58, "Pd 4d": 23, "F 2p": 13, "Sr 4d": 1, "the rest": 5}, "other_spins_edge_below_the_valence_band_top_eV": 0.37, "other_spins_edge_above_the_conduction_band_bottom_eV": 2.16, "top_and_bottom_have_opposite_spins": true}, "structure": {"cell": {"a": 5.374, "b": 9.636, "c": 5.212, "beta": 91.18}, "sites": [["Sr", "2a", 0, 0, 0], ["Cu", "2b", 0, 0.665, 0.5], ["Pd", "2b", 0, 0.333, 0.5], ["F", "4c", 0.1463, 0.5036, 0.2808], ["F", "4c", 0.1629, 0.8161, 0.27], ["F", "4c", 0.2024, 0.1686, 0.2944]], "relaxed_in": "r²SCAN+U (U = 3 eV on Cu)", "starting_structure": "a calculated one from the Alexandria database"}, "ground_state": {"method": "r²SCAN+U", "program": "our DFT code", "energy_above_hull_meV_per_atom": 57, "magnetic_order": "ferromagnetic", "kind_of_order_is_decided_in_this_method": false}, "notes_on_the_results": {"notes": ["The remaining notes are on the crystal's structure and ground state.", "The crystal's relaxation began in space group P312 with 9 atoms in the primitive cell, and didn't keep that symmetry.", "The magnetic order is undecided, since the lowest states are too close to rank with confidence.", "The gap depends on the order: in r²SCAN+U and on the same k-points, another state, with opposed spins and no net moment, has a gap that is 0.09 eV wider.", "The electrons with a U may settle in several states, and this is the lowest that a search found in this cell.", "The crystal has moments on Pd, which has no U, and in our tests on such compounds the gap in r²SCAN+U was typically a third of HSE06's."]}, "run_times": {"this_property": ["Our DFT code, r²SCAN+U single point with density of states, 2 runs (9 atoms, 180 k-points, 1,584-point k-mesh for the density of states, spin-polarised): 53 to 73 s each on 16 vCPUs (AMD EPYC).", "Of these, the runs added for the analysis of the shells (methods run: r²SCAN+U) used 19 vCPU-minutes.", "Of these, the runs added for the analysis of the band edges (methods run: r²SCAN+U) used 14 vCPU-minutes.", "A calculation may also rest on runs that weren't added for it."]}}